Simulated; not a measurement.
{"formula": "BaCu2Ge2O7", "space_group": "Pnma", "property": "magnetic ordering temperature, exchange couplings and magnons", "method": {"name": "r²SCAN linear response, with a classical Monte Carlo", "program": "The DFT code and UppASD 6.0.2"}, "notes": ["These values belong to the calculated collinear order, which may well not be the real one, and another order would have others.", "The spins are turned slightly, with all the electrons free to relax, and the energy is mapped on E = −Σ J e·e over pairs of unit vectors, so a positive J favours parallel spins.", "The magnons are from linear spin-wave theory without anisotropy.", "The response leaves out the U with which the crystal was relaxed.", "The Curie–Weiss temperature is much rougher than an ordering temperature, and can have the wrong sign where couplings compete.", "A coupling's neighbours are the number of such pairs that an atom of its first site has, on average.", "With the same couplings, quantum spins S would have mean-field and Curie–Weiss temperatures (S + 1)/S times as large as these classical ones.", "The remaining notes are on the crystal's structure and ground state.", "In our tests on ten oxides and oxychlorides of divalent Cu, the gap in r²SCAN with a U missed measured ones by 0.4 eV on average, and was from 1.0 too narrow to 0.4 too wide.", "r²SCAN+U can choose the wrong magnetic order, or give one to a crystal that really has none."], "caution": "Some of these results are doubtful; see the notes after them.", "structure": {"cell": {"a": 7.064, "b": 13.4, "c": 7.055}, "sites": [["Ba", "4c", 0.0201, 0.25, 0.0512], ["Cu", "8d", 0.2171, 0.5048, 0.7967], ["Ge", "8d", 0.0085, 0.1303, 0.5268], ["O", "4c", 0.3976, 0.25, 0.9968], ["O", "8d", 0.0731, 0.1152, 0.7627], ["O", "8d", 0.1776, 0.5479, 0.5346], ["O", "8d", 0.1882, 0.1352, 0.3563]], "relaxed_in": "r²SCAN+U (U = 3 eV on Cu)", "starting_structure": "a measured one from the Crystallography Open Database"}, "values": {"neel_temperature_K": null, "mean_field_temperature_K": 175, "curie_weiss_temperature_K": -162, "model_keeps_the_order": true, "magnon_bandwidth_meV": 107, "fastest_magnon_speed_km_per_s": 54, "slowest_magnon_speed_km_per_s": 5.5, "mean_spins_with_what_they_induce_μB": {"Cu": 0.9}, "chief_couplings": [{"pair": "Cu–Cu", "distance_Å": 3.56, "neighbours": 2, "spins": "opposed", "J_meV": -21.2}, {"pair": "Cu–Cu", "distance_Å": 3.59, "neighbours": 2, "spins": "opposed", "J_meV": -0.17}, {"pair": "Cu–Cu", "distance_Å": 4.92, "neighbours": 1, "spins": "parallel", "J_meV": 0.5}, {"pair": "Cu–Cu", "distance_Å": 6.57, "neighbours": 1, "spins": "opposed", "J_meV": -0.8}, {"pair": "Cu–Cu", "distance_Å": 7.06, "neighbours": 2, "spins": "parallel", "J_meV": 0.8}, {"pair": "Cu–Cu", "distance_Å": 7.06, "neighbours": 2, "spins": "parallel", "J_meV": 0.0}]}, "measured": ["The measured magnetic order is antiferromagnetic, canted, with a weak ferromagnetic moment, down to 2 K, by SQUID magnetometry, on a polycrystal (Tsukada et al., arXiv:cond-mat/9902251, 1999).", "The measured Néel temperature is 8.5 K, by SQUID magnetometry, on a polycrystal (Tsukada et al., arXiv:cond-mat/9902251, 1999).", "A real order can be non-collinear, or repeat over a longer distance than any of the few arrangements that are calculated."], "ground_state": {"method": "r²SCAN+U", "program": "dft", "energy_above_hull_meV_per_atom": 0, "magnetic_order": "antiferromagnetic"}, "notes_on_the_results": {"notes": ["In this calculation it is an insulator.", "All of one atom's couplings add up to: Cu +45.3 meV. In such a sum each counts as positive where it favours this order. The model fades them out between 7 and 14 Å, and each sum is of the faded ones, though the chief couplings are given whole. In the model, parallel spins lie 44 meV per spin above this order, with the structure held.", "In the model this order is stable against every small turn, so no spiral, canting or other order lies lower.", "In a classical Monte Carlo (UppASD) it orders at 41 K, against 175 K in mean field. Its couplings of over a twentieth of the strongest join the spins only into chains. The Monte Carlo's figure then rests on what little holds the order together, and on the shape of the sample that was simulated, so it isn't given as a value. Whether and where the real crystal orders would also depend on quantum fluctuations and on the anisotropy, which is left out.", "The response is on a k-mesh of 32 points, with a smearing of 0.05 eV.", "On Cu, r²SCAN's magnons are probably too high, as Sr₂CuO₂Cl₂'s are by nearly half."]}, "run_times": {"this_property": ["r²SCAN single point (48 atoms, 24 k-points, spin-polarised, light settings): 52 s on 16 vCPUs (AMD EPYC).", "r²SCAN single point with exchange couplings (48 atoms, 32 k-points, spin-polarised): 10 min on 16 vCPUs (Intel Xeon).", "UppASD, classical Heisenberg Monte Carlo temperature scan with the model's ground state and spin waves (8 spins and 524 couplings per cell, supercells of some thousands of spins): 2.6 min on 2 vCPUs (AMD EPYC).", "Together these used 3.0 vCPU-hours."]}}